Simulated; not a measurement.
{"formula": "Pd2Cu2Au7", "space_group": "Immm", "property": "optical response and colour of a metal", "method": {"name": "r²SCAN", "program": "dft", "known_error": "In our tests on 21 metals, its reflectance near 633 nm missed the measured one by 4 percentage points in the median, but by 19 to 28 in copper, TiN and AuAl₂, and in an earlier test by 38 in VN."}, "notes": ["The spectrum is that of independent particles, without local fields or spin–orbit coupling. The free electrons' damping isn't calculated, but taken as 0.1 eV. The transitions between bands are smeared by 0.1 eV, and their lifetimes, which would smooth peaks and dips, are left out.", "A reflectance is a flat surface's at normal incidence, and the colour is that of its mirror reflection in daylight. They and ε are means over polarisations. The film is free-standing and has that mean ε, and the sunlight is AM1.5G. The sphere is far smaller than the wavelength, and a value for a range is a mean over photon energy.", "r²SCAN puts the filled d bands of Au too high, so any transitions from them begin too low, in a true metal by some tenths of an eV.", "The lowest plasmon is taken as the first energy at which ε₁ rises through zero with an ε₂ under 2, or under 5 if that zero is sharp."], "structure": {"cell": {"a": 4.607, "b": 8.739, "c": 9.086}, "sites": [["Pd", "4i", 0, 0, 0.2379], ["Cu", "4g", 0, 0.1565, 0], ["Au", "2b", 0, 0.5, 0.5], ["Au", "4h", 0, 0.1652, 0.5], ["Au", "8l", 0, 0.3361, 0.2224]], "relaxed_in": "r²SCAN", "starting_structure": "a calculated one from the Alexandria database"}, "values": {"unscreened_plasma_energy_of_free_electrons_eV": 6.15, "least_unscreened_plasma_energy_over_polarisations_eV": 5.38, "polarisation_of_plasmon_and_onset": "along b", "lowest_plasmon_eV": null, "interband_onset_eV": null, "reflectance_percent": {"450 nm": 52, "550 nm": 58, "633 nm": 60, "650 nm": 61}, "permittivity_at_633_nm": {"ε1": -6.8, "ε2": 14}, "interband_ε2": {"0.5 eV": 71, "0.75 eV": 23, "1 eV": 13, "1.25 eV": 12, "1.5 eV": 13, "2 eV": 14, "3 eV": 9.1, "5 eV": 4.9}, "plasmonic_quality_−ε1/ε2_at_633_nm": 0.48, "colour_CIELAB": {"L*": 81, "a*": 0, "b*": 5, "C*": 5}, "sunlight_absorbed_by_an_opaque_piece_percent": 32, "daylight_through_a_10_nm_film_percent": 32, "width_of_hyperbolic_range_eV": 0.0, "absorption_of_a_small_sphere_in_water_um2_per_um3": {"400 to 700 nm": 23, "700 to 1350 nm": 5.6}, "mean_interband_ε2_from_800_to_2500_nm": 20}, "ground_state": {"method": "r²SCAN", "program": "dft", "energy_above_hull_meV_per_atom": 79, "magnetic_order": "none"}, "notes_on_the_results": {"notes": ["The free electrons' plasma energy is 6.15 eV (6.4 along a, 6.7 along b and 5.4 along c). The plasmon is given for light polarised along b, where the crystal conducts best. That polarisation's ε₁ first rises through zero at 5.88 eV, but with an ε₂ of 3.9 that is too damped to count as a plasmon. With such a loss a zero counts only if its width is under a fifth of its energy, and this one's width is more than that energy. That polarisation has no plasmon up to 24 eV.", "For light polarised along b, the ε₂ of the transitions between bands is already over 1 at 0.3 eV, the lowest energy that is looked at, so no onset is given.", "At 633 nm, depending on the polarisation, it reflects 60% along a, 64% along b and 56% along c, a contrast of 7 points by the unrounded values.", "The absorption of a small sphere of it in water has no strong, clear peak between 0.5 and 5 eV, but rises to 83 μm² per μm³ by 5 eV. The sphere's plasmon needs ε₁ near −3.5 and a small ε₂.", "From 5.47 eV to 5.88 eV, ε₁ is negative for one polarisation and positive for another. But to count as hyperbolic it has to be larger in size than ε₂ in both, and no such range is 0.05 eV wide. Within that stretch it comes nearest at 5.74 eV, where ε is 0.12 + 4.6i along a, −0.17 + 4.0i along b and 0.17 + 4.3i along c."]}, "run_times": {"this_property": ["r²SCAN single point with independent-particle optics (11 atoms, 375 k-points, 171 bands, k·p interpolation between the k-points): 6.8 min on 4 vCPUs (Intel Xeon)."]}}